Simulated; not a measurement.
{"formula": "Li2AgSb", "space_group": "F-43m", "property": "refractive index and optical absorption", "method": {"name": "r²SCAN by independent particles, moved to HSE06's gap, without excitons, local fields, phonons or spin–orbit coupling", "program": "dft", "known_error": "In our tests on 54 crystals with direct gaps over 1.2 eV, it missed the refractive index measured below the gap by 3% on average, while Abbe numbers were about a quarter too high, and absorption near the edge was often only half the measured."}, "notes": ["The onsets share the error of HSE06's gap. In our tests on 80 compounds of Cu or Ag, HSE06 missed the measured gap by 0.35 eV on average, and was usually too narrow.", "The remaining notes are on the crystal's structure and ground state.", "With spin–orbit coupling a gap in r²SCAN is usually too narrow, so it needn't be nearer the real one than the gap without."], "caution": "Some of these results are doubtful; see the notes after them.", "values": {"refractive_index_at_long_wavelengths": 3.81, "electronic_permittivity": 14.6, "refractive_index_at_589_nm": 4.35, "abbe_number": null, "onset_of_direct_absorption_at_1_per_μm_eV": 0.93, "onset_above_band_gap_eV": 0.09, "onset_of_direct_absorption_at_10_per_μm_eV": 1.52, "direct_absorption_at_589_nm_per_μm": 31, "efficiency_of_an_ideal_solar_cell_0.5_μm_thick_by_direct_absorption_percent": 25.4}, "structure": {"cell": {"a": 6.615}, "sites": [["Li", "4a", 0, 0, 0], ["Li", "4c", 0.25, 0.25, 0.25], ["Ag", "4b", 0.5, 0.5, 0.5], ["Sb", "4d", 0.75, 0.75, 0.75]], "relaxed_in": "r²SCAN", "starting_structure": "a measured one from the Crystallography Open Database"}, "ground_state": {"method": "r²SCAN", "program": "dft", "energy_above_hull_meV_per_atom": 0, "magnetic_order": "none"}, "notes_on_the_results": {"notes": ["Every transition is moved up by 0.19 eV, which makes the least direct gap 0.85 eV, as in HSE06. That is also its band gap, to within 0.02 eV.", "The transition across r²SCAN's least direct gap, at Γ, is allowed: its Kane energy 2|p|²/m is 9.47 eV, as a mean over polarisations. That is summed over the 3 transitions within about 0.03 eV of the lowest.", "Up to 8 eV, the mean ε₂, smoothed, has peaks of 25 at 3.7 eV and 3.6 at 7.5 eV.", "Light of 589 nm lies above the direct gap, so the index there is the real part of a complex one, which we haven't tested and which can change fast with the wavelength. The index doesn't rise from 656 nm to 486, where it is 4.47 and 3.90, so it has no Abbe number.", "Sunlight (AM1.5G) offers 52.5 mA/cm² above the band gap of 0.84 eV, of which a film 500 nm thick on a mirror, with no reflection at its front, absorbs 49.9. With only the radiative loss of a perfect absorber with that gap, a film's efficiency would be 25.4%.", "Spin–orbit coupling, which is left out, narrows the least direct gap by 0.19 eV, and may move the onsets by as much.", "The remaining notes are on the crystal's structure and ground state.", "Learned potentials relaxed some other structures of this formula and put them higher, and DFT didn't calculate them, so one may still be lower.", "Without spin–orbit coupling, a narrow gap in r²SCAN of a compound of Sb, Te, Hg or Tl can be too wide as well as too narrow."]}, "run_times": {"this_property": ["HSE06 single point with band energies (4 atoms, 6×6×6 k-mesh, bands at 1 k-point): 11 s on 16 vCPUs (AMD EPYC).", "r²SCAN single point with independent-particle optics, 2 runs (4 atoms, 432 k-points): 4 s (1 k-point for the optics, 7 empty bands) and 10 s (16 empty bands) on 4 vCPUs (AMD EPYC).", "Together these used 3.9 vCPU-minutes."]}}